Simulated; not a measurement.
{"guest": "Mn", "face": "Cu(110)", "about": "Mn in place of Cu, from the face inwards. That bears on whether it gathers at the face of a growing film of Cu, or is buried in it.", "method": "Plane-wave PAW DFT in VASP 6.6.1, with its usual datasets at 450 eV. rev-vdW-DF2 made the structures, from the proposals of the learned potential PET-MAD. RPBE, BEEF-vdW and r²SCAN+rVV10 are single points on those, with all lengths scaled to each one's own lattice. The face is an ideal one, in a small cell with no other defect, and energies are electronic unless they say otherwise. The slab is Cu54, 10.1 Å thick with its lowest 18 atoms held, in a cell of 0.55 nm² by 23.7 Å. Its k-mesh is 3×3 for structures and 7×7 for energies, which are extrapolated from a Gaussian smearing of 0.2 eV, and have a dipole correction. The guest's runs have spin, starting with a moment on the guest or from another method's orbitals, and rev-vdW-DF2's nonlocal term has its form for spin. Against rev-vdW-DF2's, lengths are +2.0% in RPBE, +1.6% in BEEF-vdW, -1.0% in r²SCAN+rVV10. The guest is counted from a free Mn atom, in the gas, and the atom that it replaces from solid Cu.", "search": "One Cu atom was replaced in each of 4 of its planes. At each site, PET-MAD relaxed 32 starts up to 1.5 Å off the site, and DFT the lowest one or two that stayed within 2.4 Å of it and left the other atoms on theirs. Any structure in which whole planes of the film had slid was set aside, even if lower, since these values are for the unfaulted film. The guest may be lower between the atoms, on top of the face, or where a neighbour has filled the site, none of which is sought here, and nor is any barrier.", "known_errors": ["Our check against measurements, mostly quoted ones, had only lone atoms in pure metals, with no halogen and only two on a lattice site. It added the interstitials' zero-point energies. For the deepest H's energy against the enthalpy of solution in the bulk, in 14 cases (H), rev-vdW-DF2 was off by a mean 0.11 eV (24% of their mean size), and by 21% in the changes between them, which met our mark. The first figure is 42% in RPBE, 52% in BEEF-vdW and 23% in r²SCAN+rVV10. For the face's state against the deepest, beside the enthalpy of segregation, in 15 cases (C, S, Si and H), rev-vdW-DF2 was off by a mean 0.29 eV (23% of their mean size), and by 56% in the changes between them, which missed our mark. The first figure is 25% in RPBE, 25% in BEEF-vdW and 30% in r²SCAN+rVV10. Those on a lattice site were off by 0.70 eV (50%) and 0.75 eV (79%), against measurements that we had marked beforehand as weak.", "In random samples, the differences between a case's states and tops moved by a mean 0.01 eV (1% of their mean size) and at most 0.10 eV, in 174 cases, with two more k-points each way in rev-vdW-DF2. Lone atoms' formation energies then moved by a mean 0.01 eV (1% of their mean size) and at most 0.14 eV, in 171 cases. The Bader charges' grid wasn't tested.", "Our DFT code, a second code with its own datasets, differed on the energies between states and tops by a mean 0.02 eV (1% of their mean size) and at most 0.14 eV, in 122 cases, and in r²SCAN+rVV10 by a mean 0.02 eV (1% of their mean size) and at most 0.15 eV, in 122 cases. It didn't repeat the formation energies.", "On lattice sites, a larger slab moved those differences in rev-vdW-DF2 by a mean 0.11 eV (13% of their mean size) and at most 0.53 eV, in 18 cases, and the formation energies by a mean 0.09 eV (5% of their mean size) and at most 0.59 eV, in 20 cases.", "Between the atoms, a larger slab moved those differences in rev-vdW-DF2 by a mean 0.08 eV (4% of their mean size) and at most 0.37 eV, in 9 cases, and the formation energies by a mean 0.05 eV (4% of their mean size) and at most 0.20 eV, in 9 cases.", "With three times the starts, on the same potential, 1 of 119 states and 1 of 15 tops were new or over 0.05 eV lower."], "sites": [{"site_under_the_outermost_atoms_Å": 0.0, "the_guest_lies": "in the site", "formation_energy_eV": {"rev-vdW-DF2": -3.37, "RPBE": -2.88, "BEEF-vdW": -2.89, "r²SCAN+rVV10": -3.56, "range": "0.68 eV, 21% of their mean size", "signs": "agree"}, "energy_over_that_at_3.7_Å_eV": {"rev-vdW-DF2": 0.0, "RPBE": 0.02, "BEEF-vdW": 0.04, "r²SCAN+rVV10": -0.27, "range": "0.31 eV, of values near zero", "signs": "differ"}, "in_rev-vdW-DF2": {"move_off_the_site_Å": 0.15, "height_over_the_clean_face's_outermost_atoms_Å": 0.15, "nearest_neighbours_Å": {"Cu": [2.57, 2.57, 2.57, 2.57, 2.58, 2.58, 2.61]}, "bader_charge_e": 0.53, "largest_move_of_a_film_atom_Å": 0.03, "change_of_the_cell's_moment_μB": 4.5, "it_and_its_neighbours_Å": "Mn 0.00 0.00 0.15; Cu 1.27 1.81 -1.15; Cu -1.27 -1.81 -1.15; Cu -2.13 0.61 -1.15; Cu 2.13 -0.61 -1.15; Cu -0.86 2.43 -0.01; Cu 0.86 -2.43 -0.01; Cu 0.00 0.00 -2.45"}}, {"site_under_the_outermost_atoms_Å": 1.2, "the_guest_lies": "in the site", "formation_energy_eV": {"rev-vdW-DF2": -3.43, "RPBE": -2.95, "BEEF-vdW": -2.96, "r²SCAN+rVV10": -3.39, "range": "0.48 eV, 15% of their mean size", "signs": "agree"}, "energy_over_that_at_3.7_Å_eV": {"rev-vdW-DF2": -0.05, "RPBE": -0.04, "BEEF-vdW": -0.03, "r²SCAN+rVV10": -0.1, "range": "0.07 eV, of values near zero", "signs": "too near zero to tell"}, "in_rev-vdW-DF2": {"move_off_the_site_Å": 0.04, "height_over_the_clean_face's_outermost_atoms_Å": -1.12, "nearest_neighbours_Å": {"Cu": [2.52, 2.52, 2.52, 2.52, 2.56, 2.56, 2.6, 2.6, 2.6, 2.6, 2.62]}, "bader_charge_e": 0.54, "largest_move_of_a_film_atom_Å": 0.05, "change_of_the_cell's_moment_μB": 4.0, "it_and_its_neighbours_Å": "Mn 0.00 0.00 -1.12; Cu 1.30 1.82 0.04; Cu -1.30 -1.82 0.04; Cu 2.16 -0.60 0.04; Cu -2.16 0.60 0.04; Cu -0.85 2.41 -1.13; Cu 0.85 -2.41 -1.13; Cu -1.28 -1.81 -2.48; Cu 1.28 1.81 -2.48; Cu 2.14 -0.60 -2.47; Cu -2.14 0.60 -2.47; Cu 0.00 0.00 -3.74"}}, {"site_under_the_outermost_atoms_Å": 2.5, "the_guest_lies": "in the site", "formation_energy_eV": {"rev-vdW-DF2": -3.47, "RPBE": -3.01, "BEEF-vdW": -3.02, "r²SCAN+rVV10": -3.41, "range": "0.46 eV, 14% of their mean size", "signs": "agree"}, "energy_over_that_at_3.7_Å_eV": {"rev-vdW-DF2": -0.1, "RPBE": -0.1, "BEEF-vdW": -0.09, "r²SCAN+rVV10": -0.12, "range": "0.03 eV, 29% of their mean size", "signs": "agree"}, "in_rev-vdW-DF2": {"move_off_the_site_Å": 0.04, "height_over_the_clean_face's_outermost_atoms_Å": -2.43, "nearest_neighbours_Å": {"Cu": [2.47, 2.56, 2.56, 2.57, 2.57, 2.57, 2.57, 2.57, 2.57, 2.57, 2.57, 2.58]}, "bader_charge_e": 0.55, "largest_move_of_a_film_atom_Å": 0.04, "change_of_the_cell's_moment_μB": 4.0, "it_and_its_neighbours_Å": "Mn 0.00 0.00 -2.43; Cu 0.00 0.00 0.04; Cu 0.85 -2.41 -2.47; Cu -0.85 2.41 -2.47; Cu -1.28 -1.81 -1.15; Cu 1.28 1.81 -1.14; Cu 2.13 -0.60 -3.74; Cu -2.14 0.60 -3.74; Cu -2.14 0.60 -1.14; Cu 2.14 -0.60 -1.14; Cu 1.28 1.81 -3.74; Cu -1.28 -1.81 -3.74; Cu 0.00 0.00 -5.02"}}, {"site_under_the_outermost_atoms_Å": 3.7, "the_guest_lies": "in the site", "formation_energy_eV": {"rev-vdW-DF2": -3.38, "RPBE": -2.9, "BEEF-vdW": -2.93, "r²SCAN+rVV10": -3.3, "range": "0.48 eV, 15% of their mean size", "signs": "agree"}, "in_rev-vdW-DF2": {"move_off_the_site_Å": 0.02, "height_over_the_clean_face's_outermost_atoms_Å": -3.72, "nearest_neighbours_Å": {"Cu": [2.56, 2.56, 2.56, 2.57, 2.57, 2.57, 2.57, 2.57, 2.57, 2.57, 2.58, 2.6]}, "bader_charge_e": 0.54, "largest_move_of_a_film_atom_Å": 0.05, "change_of_the_cell's_moment_μB": 3.7, "it_and_its_neighbours_Å": "Mn 0.00 0.00 -3.72; Cu 0.85 -2.41 -3.72; Cu -0.85 2.41 -3.72; Cu 2.14 -0.60 -2.44; Cu -2.14 0.60 -2.44; Cu 1.28 1.82 -2.44; Cu -1.28 -1.82 -2.44; Cu -1.28 -1.81 -5.01; Cu 1.28 1.82 -5.01; Cu 2.14 -0.60 -5.01; Cu -2.14 0.61 -5.01; Cu 0.00 0.00 -6.30; Cu 0.00 0.00 -1.11"}}], "run_times": ["rev-vdW-DF2 single points on a crystal at several volumes in VASP (1 atoms): 406 s on 16 vCPUs (AMD EPYC).", "RPBE single points on a crystal at several volumes in VASP (1 atoms): 24 s on 16 vCPUs (AMD EPYC).", "BEEF-vdW single points on a crystal at several volumes in VASP (1 atoms): 333 s on 16 vCPUs (AMD EPYC).", "r²SCAN+rVV10 single points on a crystal at several volumes in VASP (1 atoms): 81 s on 16 vCPUs (AMD EPYC).", "a search with the learned potential PET-MAD, 5 runs (54 atoms): 41 to 105 s each on 16 vCPUs (AMD EPYC, Intel Xeon).", "rev-vdW-DF2 relaxation of a slab in VASP, with the learned potential PET-MAD choosing the steps, 6 runs (54 atoms): 456 to 2,632 s each on 16 vCPUs (AMD EPYC, Intel Xeon).", "rev-vdW-DF2 single point on a slab in VASP, with Bader's charges by critic2, 5 runs (54 atoms): 1,208 to 2,912 s each on 16 vCPUs (AMD EPYC, Intel Xeon).", "RPBE, BEEF-vdW and r²SCAN+rVV10 single points on a slab in VASP, 5 runs (54 atoms): 4,785 to 14,474 s each on 16 vCPUs (AMD EPYC, Intel Xeon).", "rev-vdW-DF2 test for spin in VASP (54 atoms): 1,312 s on 16 vCPUs (AMD EPYC).", "rev-vdW-DF2 relaxation of a molecule, and its single points in four functionals, in VASP, 2 runs (1 to 2 atoms): 132 to 882 s each on 16 vCPUs (AMD EPYC)."]}